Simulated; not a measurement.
{"formula": "Ca2CuRhO6", "space_group": "P2_1/c", "property": "band gap", "method": {"name": "HSE06, without phonons or spin–orbit coupling", "program": "dft", "known_error": "In our tests HSE06 and r²SCAN disagreed on which magnets are half-metals, as on Co₂MnSi and Co₂FeSi, and we have no test of one spin's gap against measurement."}, "notes": ["HSE06 exaggerates a metal's splitting of the spins, and can make a half-metal of one that really has no such gap, or no moments.", "The calculation keeps the crystal's symmetry, so it could miss a gap that needs orbitals or charges to order, or atoms to pair.", "Spin–orbit coupling, which is left out, can open a gap in a partly filled 4d or 5d shell.", "The remaining notes are on the crystal's structure and ground state.", "Without a U, r²SCAN can turn an insulating oxide or halide with moments into a metal.", "r²SCAN can give a metal moments that are too large, or that the real one lacks, and can choose the wrong order."], "caution": "The crystal's structure or ground state is in some doubt; see the notes after the results.", "structure": {"cell": {"a": 5.316, "b": 5.522, "c": 9.244, "beta": 124.95}, "sites": [["Ca", "4e", 0.2343, 0.0603, 0.7489], ["Cu", "2a", 0, 0, 0], ["Rh", "2d", 0.5, 0, 0.5], ["O", "4e", 0.1567, 0.1973, 0.4539], ["O", "4e", 0.2584, 0.7053, 0.4518], ["O", "4e", 0.3444, 0.027, 0.2522]], "relaxed_in": "r²SCAN", "starting_structure": "a calculated one from the Alexandria database"}, "values": {"band_gap_eV": 0.0, "gap_of_one_spin_eV": 3.88}, "ground_state": {"method": "r²SCAN", "program": "dft", "energy_above_hull_meV_per_atom": 65, "band_gap_eV": 0.0, "magnetic_order": "ferromagnetic"}, "notes_on_the_results": {"notes": ["It is a half-metal in HSE06: the majority spin has a gap of 3.88 eV, with the Fermi level about 0.9 eV above the gap's lower edge.", "In r²SCAN it is a half-metal too.", "The remaining notes are on the crystal's structure and ground state.", "The ground state leaves out spin–orbit coupling, which is strong on Rh, and can change or remove the moments, and with them the order and any gap."]}, "run_times": {"this_property": ["HSE06 single point with band energies, 2 runs (20 atoms, 64 k-points, bands at 9 k-points, spin-polarised): 2.6 to 2.7 min each on 16 vCPUs (Intel Xeon).", "PBEsol+U single point, 6 runs (20 atoms, 12 k-points, spin-polarised): 6 to 17 s each on 4 vCPUs, summing to 66 s.", "PBEsol+U search for the lowest filling of the orbitals (20 atoms, 12 k-points, spin-polarised, light settings): 50 s on 4 vCPUs (Intel Xeon).", "Together these used 94 vCPU-minutes."]}}